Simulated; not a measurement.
{"formula": "V4GeAsN2", "space_group": "P-6m2", "property": "Bader charges", "method": {"name": "r²SCAN, with Bader's analysis of the density", "program": "our DFT code", "known_error": "In our tests on over 100 crystals, our DFT code's and VASP's mean charges of an element differed by 0.01 e in the median, and by about 0.3 e at most, in perchlorates, where our DFT code's match a calculation with all the electrons."}, "notes": ["Sites are numbered by element in the order of the structure's list, and are given only where an element's atoms differ by 0.05 e or more.", "A Bader charge is not an oxidation state: in a salt it's usually smaller, and in an alloy it also counts how the atoms share the space.", "Our own script averages the atoms' charges, and gives any maximum of the density on a bond between two like atoms of a non-metal or metalloid to those atoms.", "Electrons between the atoms, as in an electride, count as an atom's unless the density has a maximum there.", "The remaining notes are on the crystal's structure and ground state.", "r²SCAN can give a metal moments that are too large, or that the real one lacks, and can choose the wrong order."], "structure": {"cell": {"a": 3.052, "c": 11.802}, "sites": [["V", "2g", 0, 0, 0.3425], ["V", "2h", "1/3", "2/3", 0.1695], ["Ge", "1a", 0, 0, 0], ["As", "1d", "1/3", "2/3", 0.5], ["N", "2i", "2/3", "1/3", 0.255]], "relaxed_in": "r²SCAN", "starting_structure": "a calculated one from the Open Quantum Materials Database"}, "values": {"mean_charges_e": {"V": 1.32, "Ge": -0.82, "As": -0.96, "N": -1.75}, "charges_of_unlike_sites_e": {"V1": 1.35, "V2": 1.29}, "mean_basin_volumes_Å3": {"V": 9.1, "Ge": 19.6, "As": 18.8, "N": 10.3}}, "ground_state": {"method": "r²SCAN", "program": "our DFT code", "energy_above_hull_meV_per_atom": 103, "magnetic_order": "ferrimagnetic"}, "run_times": {"this_property": ["Our DFT code, r²SCAN single point with Bader charges (8 atoms, 1,280 k-points, spin-polarised): 92 s on 4 vCPUs (AMD EPYC)."]}}